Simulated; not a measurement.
{"step": "O–H + H on an anion → bare O + H₂, in a cell of charge +1", "site": "a dangling bond on O, backed by two Hf", "place": "1.4 Å into the amorphous HfO₂ from interface 2, monolayer MoS₂ over amorphous HfO₂", "stack": "amorphous HfO₂ on monolayer MoS₂", "series": ["the step X–H + H on an anion → bare X + H₂, in a cell of charge +1 (X is the site's own atom), at the dangling bonds in a stack of amorphous HfO₂ on monolayer MoS₂"], "model": "The clean cell has 198 atoms and is 12.7 × 11.0 Å in the plane. It repeats 6 Å of monolayer MoS₂ and 13 Å of amorphous HfO₂, with no vacuum. The periodic stack alternates unstrained monolayer MoS₂ with amorphous HfO₂, whose outermost O atoms are 11 Å apart, across van der Waals gaps. One S atom has a weak bond of 2.9 Å to an exposed Hf. The oxide's faces have 2.9 hydroxyl groups per nm². The oxide was melted and quenched alone, between flat walls, on the learned potential NEP89, and then annealed on the learned potential PET-MAD, while a restraint kept the film from polarising along the normal. This one was chosen from 8 that r²SCAN+rVV10 relaxed, by their energies, gaps, built-in fields and odd coordinations. r²SCAN+rVV10 aged it by keeping whichever of 252 local disturbances lowered it without ordering the glass further, and relaxed its atoms and its period. It is one model of many possible local structures.", "method": "Plane-wave PAW DFT in our DFT code, with waves that fade out about a cutoff of 510 eV and end at 561, the one k-point (¼, ¼, ¼) and 0.01 eV of Gaussian smearing. A model of springs sketched routes for this step, with its possible partners and the sides from which they meet. A learned potential followed those, and proposed 3 routes. The meta-GGA r²SCAN took a single point at each one's top, and relaxed the ends of the lowest 2, with all atoms free in a fixed lattice. It ran a climbing-image nudged elastic band of five inner images on 2 of them, and the one with about the lowest top is given, with a preference for the named bonds and for low ends. The values in the screened hybrid HSE06 and the double range-separated hybrid HISS are single points on r²SCAN's structures. In this stack r²SCAN has rVV10 and HSE06 has D3(BJ), and the others have no dispersion. A charge's periodic images are removed by this study's own solution of Komsa and Pasquarello's model for layered dielectrics. A band edge is the bulk's in the same functional, lined up by the potential in its layer. In the model that corrects for periodic images, the sheet has its bulk crystal's permittivities over one layer's spacing, and a further 0.6 Å of vacuum, with smoothed edges, parts it from the insulator on each side. That width was fitted to the far atoms' potentials in 58 charged states of such stacks with glasses, and in five with h-BN. Every functional's start, top and end were solved with a search for lower electronic states. This is one step at one site of one model, and another mechanism can be lower. The energies have no vibrations, tunnelling or temperature.", "known_errors": "Against 10 measured activation energies of H₂'s reaction with dangling bonds and of the H's loss, with zero-point terms, HSE06 was 0.35 eV off on average (16% of their size). That missed our marks, but beat predicting no change between like cases. The others' mean misses were: HISS 0.36 eV (17%), r²SCAN 0.39 eV (18%). At the Si and Ge of a channel, its barriers counted from H₂ in the gas were on average 0.33 eV too low (21%), and its energies to free an H atom 0.48 eV too high (18%). Some of the measured barriers count from H₂ dissolved in the oxide, which could move that first error by 0.1 eV (6%) either way. Those are all in Si, SiGe, SiC or SiO₂, and no other material's, passivant's or step's energy was checked. In 162 cases drawn at random, a wider search from another seed found a top over 0.1 eV lower in r²SCAN for 11, by up to 1.05 eV (65% of its barrier). In 124 cases, VASP's r²SCAN barrier on the same structures differed by 0.01 eV on average (0.9%). A site alone was relaxed once from the clean stack's structure, with no search for lower forms. ", "notes": ["The hybrids' values are single points on r²SCAN's path.", "In HSE06, HISS and r²SCAN the top has a hole in the stack's own bands, or on atoms further from the site. Its energy then may depend on this thin cell, so no barrier or reaction energy uses it.", "In HSE06, HISS and r²SCAN the end has a hole in the stack's own bands, or on atoms further from the site. Its energy then may depend on this thin cell, so no barrier or reaction energy uses it."], "conventions": "The reaction energy is the end's less the start's. Each is this route's own local minimum, with the reactants or the products side by side, and their lowest form can lie well under it. Atoms keep their numbers in the clean stack, but for added ones and the site's own H, which follow those, and z runs across the layers. Each near atom is given in one periodic image, so a bond may cross the cell's edge. An IAO charge is an atom's charge in our DFT code's intrinsic atomic orbitals. This thin cell's gap is wider than the bulk's, so it can hold a carrier on atoms that it would leave in a thick layer.", "bonds_in_r²SCAN": {"broken": ["O97–H199", "O125–H200"], "formed": ["Hf68–H200", "H199–H200"]}, "eV over the neutral dangling bond alone, H₂ in the gas and a hole at the valence edge of monolayer MoS₂": {"start": {"HSE06": -5.63, "HISS": -5.74, "r²SCAN": -4.95}}, "paths": {"r²SCAN": {"distance_along_it_angstrom": [0.0, 1.53, 2.93, 3.98, 5.66, 7.13, 8.75], "uncorrected_energy_eV": [0.0, 0.15, 0.0, 0.03, 2.46, 5.49, 5.39], "lengths_angstrom": {"Hf68–H200": [2.73, 2.67, 3.54, 3.79, 3.8, 2.89, 2.4], "O97–H199": [0.96, 0.96, 0.96, 0.97, 0.96, 1.73, 2.54], "O125–H200": [0.97, 0.97, 2.26, 2.67, 3.21, 2.96, 2.21], "O156–H200": [2.99, 2.11, 0.97, 0.97, 2.62, 3.12, 2.68], "H199–H200": [3.41, 2.37, 1.95, 2.04, 1.76, 0.78, 0.75]}}}, "hydrogen's_vibrations_in_r²SCAN": {"moving_atoms_with_all_others_held": ["H199", "H200"], "harmonic_modes_per_cm": {"start": [490, 603, 721, 763, 3472, 3661], "top": ["217i", 302, 571, 711, 786, 3537], "end": [269, 297, 475, 568, 893, 4207]}, "zero_point_energy_to_add_eV": {"barrier": {"H": -0.236, "D": -0.167}, "reverse_barrier": {"H": -0.05, "D": -0.035}, "reaction_energy": {"H": -0.186, "D": -0.132}}}, "electrons_in_HSE06": {"gap of monolayer MoS₂, eV": 2.12, "start": {"iao_charges": {"H199": 0.39, "H200": 0.35, "O97": -0.78, "O156": -0.78}}, "top": {"iao_charges": {"H199": 0.07, "H200": -0.01, "O97": -0.57, "O156": -0.73}, "hirshfeld_spins": {"O97": 0.51, "O156": 0.09}}, "end": {"iao_charges": {"H199": 0.04, "H200": 0.0, "O97": -0.69, "O156": -0.72}, "hirshfeld_spins": {"O97": -0.27, "O156": -0.12, "O147": -0.07, "Mo6": 0.05}}}, "ends_in_r²SCAN": {"start": [{"atom": "H199", "bonds_angstrom": {"O97": 0.964}}, {"atom": "H200", "bonds_angstrom": {"O125": 0.972}}, {"atom": "O97", "bonds_angstrom": {"H199": 0.964, "Hf81": 2.081, "Hf78": 2.242}, "bond_angles_degrees": [107.9, 112.1, 127.6]}, {"atom": "O156", "bonds_angstrom": {"Hf78": 1.949, "Hf62": 1.982}, "bond_angles_degrees": [129.1]}], "end": [{"atom": "H199", "bonds_angstrom": {"H200": 0.754}}, {"atom": "H200", "bonds_angstrom": {"H199": 0.754, "Hf68": 2.401}, "bond_angles_degrees": [83.5]}, {"atom": "O97", "bonds_angstrom": {"Hf81": 1.988, "Hf78": 2.04}, "bond_angles_degrees": [115.3]}, {"atom": "O156", "bonds_angstrom": {"Hf78": 1.943, "Hf62": 1.989}, "bond_angles_degrees": [134.0]}]}, "near_atoms_in_r²SCAN_angstrom": {"start": {"H200": [-0.79, -2.43, 0.06], "H199": [-1.13, 0.91, -0.53], "O165": [1.14, 0.17, -2.05], "O97": [-1.51, 1.7, -0.95], "S34": [-1.37, 0.2, 1.97], "S5": [1.81, 0.21, 1.97], "Hf68": [0.58, -1.81, -2.22], "O125": [-0.94, -2.63, -0.88], "O156": [-2.81, -0.55, -1.08], "S31": [0.22, -2.51, 2.01], "O149": [2.52, -1.7, -1.2], "Hf81": [-0.52, 3.13, -2.09], "O177": [-0.5, -0.66, -3.75], "Hf78": [-3.48, 1.11, -1.86], "Hf62": [-3.05, -2.41, -1.72], "O146": [1.38, -3.8, -1.76], "S19": [-2.99, -2.53, 1.96], "H196": [-1.83, 4.35, 0.01], "O111": [-2.87, 0.59, -3.68], "O163": [-0.69, 2.23, -4.06], "O189": [-1.71, 4.53, -0.93], "O96": [-2.83, 2.98, -2.7], "Hf82": [-0.38, -4.83, -1.84], "O173": [-3.2, -2.15, -3.67], "O114": [-4.93, -2.35, -1.28], "O150": [-5.39, 0.55, -2.58]}, "top, those over 0.1 Å from the start": {"H200": [0.0, 0.0, 0.0], "H199": [-0.5, 0.5, -0.33], "O165": [1.27, 0.12, -2.09], "S34": [-1.56, 0.16, 1.99], "S5": [1.63, 0.16, 1.99], "O125": [-0.89, -2.66, -0.97], "O156": [-2.91, -0.54, -0.96], "S31": [0.04, -2.55, 1.99], "O149": [2.64, -1.72, -1.15], "Hf78": [-3.33, 1.16, -1.78], "Hf62": [-2.86, -2.41, -1.69], "S19": [-3.15, -2.56, 1.97], "H196": [-1.72, 4.29, 0.02], "O114": [-4.82, -2.42, -1.25]}, "end, those over 0.1 Å from the start": {"H200": [-0.34, -0.86, -0.13], "H199": [-0.01, -0.24, -0.4], "O165": [1.26, 0.11, -2.08], "S34": [-1.51, 0.29, 1.97], "S5": [1.69, 0.27, 1.97], "Hf68": [0.57, -1.87, -2.1], "O125": [-0.92, -2.82, -0.96], "O156": [-2.86, -0.62, -0.99], "S31": [0.09, -2.45, 1.98], "O149": [2.6, -1.75, -1.15], "Hf78": [-3.29, 1.12, -1.75], "Hf62": [-2.89, -2.48, -1.69], "S19": [-3.1, -2.45, 1.95], "H196": [-1.7, 4.26, 0.03], "O189": [-1.62, 4.56, -0.88], "O114": [-4.84, -2.46, -1.25]}}, "other_routes_in_r²SCAN": ["Its top lies 0.03 eV over the given one's."], "run_times": ["r²SCAN relaxation in our DFT code (198 atoms): 98 s on 16 vCPUs (AMD EPYC).", "r²SCAN single point with a search for lower states in our DFT code, 7 runs (197 to 199 atoms): 252 to 1,777 s each on 16 vCPUs (AMD EPYC, Intel Xeon).", "sketches of the reaction's routes from a model of springs: 4 s on 2 vCPUs (AMD EPYC).", "searches for saddles and their ends with a learned potential, and not DFT (199 atoms): 82 s on one shared H100.", "r²SCAN single point in our DFT code, 3 runs (199 atoms): 76 to 104 s each on 16 vCPUs (AMD EPYC, Intel Xeon, Intel Xeon 6975P-C).", "r²SCAN relaxation of a reaction's end in our DFT code, 5 runs (197 to 199 atoms): 170 to 774 s each on 16 vCPUs (AMD EPYC, AMD EPYC 9755, Intel Xeon, Intel Xeon 6975P-C).", "r²SCAN elastic band in our DFT code, 2 runs (199 atoms): 2,687 to 2,768 s each on 16 vCPUs (AMD EPYC, Intel Xeon).", "HSE06 single point with a search for lower states in our DFT code, 7 runs (197 to 199 atoms): 1,327 to 5,134 s each on 32 vCPUs (AMD EPYC, Intel Xeon).", "HISS single point with a search for lower states in our DFT code, 7 runs (197 to 199 atoms): 1,413 to 6,178 s each on 32 vCPUs (AMD EPYC, Intel Xeon).", "r²SCAN displacements of hydrogen in our DFT code, 3 runs (199 atoms): 377 to 651 s each on 16 vCPUs (AMD EPYC, Intel Xeon)."]}